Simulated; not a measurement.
{"formula": "K2PtTe2", "space_group": "Immm", "property": "orbital make-up of the electronic states", "method": {"name": "r²SCAN+rVV10, with Löwdin's projections of the states", "program": "our DFT code", "known_error": "In our tests on 61 crystals, our DFT code and VASP agreed within 0.05 eV on a centre and 1 point on a share nine times in ten, but another choice of orbitals often changes a share by 10 to 60% of itself, and typically moves a centre by 0.1 eV, or by 0.3 for an early metal's d and 0.7 for a metal's p."}, "notes": ["Our DFT code projects the states on free atoms' orbitals, made orthogonal by Löwdin's method, and our own script averages over energy, so counts and shares are approximate.", "A shell's centre is the mean energy of the middle 80% of its filled states, over all its element's atoms, and its marks are the means around their 10% and 90% points. Its count includes its share of the bonds, so a formally empty shell has one too.", "Energies are from the valence-band top, and states are counted down to −12 eV, or −17 for K 3p, Te 5s and Te 5p. A shell may have gaps between its marks, so its centre is a mean and needn't be a level. Weight in a distant band can pull a mark far out, and the centre too.", "The shares of the highest filled and the lowest empty state are means over any states that are degenerate with them. Those within 0.3 eV can differ, since a flatter band nearby can outweigh that state.", "The rest of the states lies in shells that aren't named, such as most elements' outer s, or in no orbital, as between the atoms. Most metals' empty p shells aren't projected on, so their neighbours' counts and shares take in part of that weight.", "These states are calculated without spin–orbit coupling, which would split Pt 5d and Te 5p.", "The remaining notes are on the crystal's structure and ground state.", "A crystal with this formula and space group has been made, but this one began from another, predicted structure, and needn't have the same arrangement of atoms.", "Without spin–orbit coupling, a narrow gap in r²SCAN+rVV10 of a compound of Sb, Te, Hg or Tl can be too wide as well as too narrow."], "values": {"filled_shells": {"K 3p": {"electrons_per_atom": 6.0, "centre_eV": -14.36, "lower_mark_eV": -14.5, "upper_mark_eV": -14.3}, "Pt 5d": {"electrons_per_atom": 9.1, "centre_eV": -2.66, "lower_mark_eV": -4.5, "upper_mark_eV": -1.0}, "Te 5s": {"electrons_per_atom": 1.8, "centre_eV": -10.97, "lower_mark_eV": -11.8, "upper_mark_eV": -8.6}, "Te 5p": {"electrons_per_atom": 4.7, "centre_eV": -2.39, "lower_mark_eV": -4.7, "upper_mark_eV": -0.7}}, "shares_within_0.3_eV_of_the_valence_band_top_percent": {"Te 5p": 63, "Pt 5d": 34, "the rest": 3}, "shares_within_0.3_eV_of_the_conduction_band_bottom_percent": {"Te 5p": 41, "Pt 5d": 30, "Te 5s": 11, "the rest": 19}, "shares_of_the_highest_filled_state_percent": {"Te 5p": 68, "Pt 5d": 31, "the rest": 1}, "shares_of_the_lowest_empty_state_percent": {"Te 5p": 35, "Pt 5d": 32, "Te 5s": 13, "the rest": 21}}, "structure": {"cell": {"a": 4.039, "b": 5.704, "c": 14.586}, "sites": [["K", "4i", 0, 0, 0.3615], ["Pt", "2b", 0, 0.5, 0.5], ["Te", "4i", 0, 0, 0.1179]], "relaxed_in": "r²SCAN+rVV10", "starting_structure": "a calculated one from the Alexandria database"}, "ground_state": {"method": "r²SCAN+rVV10", "program": "our DFT code", "energy_above_hull_meV_per_atom": 24, "magnetic_order": "none"}, "notes_on_the_results": {"notes": ["The highest energy at which K 3p holds most of the states is −14.24 eV, and the next band begins 2.20 eV above that.", "The remaining notes are on the crystal's structure and ground state.", "The crystal lies 24 meV per atom above another structure of this formula, one from the Materials Project in space group Immm too but with its atoms arranged differently."]}, "run_times": {"this_property": ["Our DFT code, r²SCAN+rVV10 single point with density of states (5 atoms, 8×8×8 k-mesh, 14×14×14 k-mesh for the density of states): 12 s on 16 vCPUs (AMD EPYC)."]}}